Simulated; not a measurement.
{"formula": "V3Mn", "space_group": "R-3m", "property": "plasma frequency and Fermi velocity", "method": {"name": "r²SCAN", "program": "The DFT code and BoltzTraP2 26.3.1", "known_error": "In our tests on 28 metals, its plasma frequencies missed the measured ones by 13% in the median and were mostly too high, most of all in the magnets Fe and FeSn, at 1.7 and 2.6 times the measured."}, "notes": ["BoltzTraP2 interpolated the bands from 213 irreducible k-points. The sums over the Fermi surface are at 300 K, without spin–orbit coupling. The plasma frequency is Drude's, unscreened. All electrons are taken to have one mean free path λ, which isn't calculated. Correlations that make electrons heavier are left out.", "These are the figures of the magnetic order that is given, and can change much with that order.", "The remaining notes are on the crystal's structure and ground state.", "r²SCAN can give a metal moments that are too large, or that the real one lacks, and can choose the wrong order."], "caution": "The crystal's structure or ground state is in some doubt; see the notes after the results.", "structure": {"cell": {"a": 4.078, "c": 10.796}, "sites": [["V", "3a", 0, 0, 0], ["V", "6c", 0, 0, 0.25], ["Mn", "3b", 0, 0, 0.5]], "relaxed_in": "r²SCAN", "starting_structure": "a calculated one from the Open Quantum Materials Database"}, "values": {"plasma_frequency_eV": 3.71, "rms_fermi_velocity_1e5_m_per_s": 2.88, "resistivity_times_mean_free_path_1e-16_ohm_m2": 12.1, "lowest_plasma_frequency_eV": 3.71, "highest_plasma_frequency_eV": 3.72, "resistivity_times_mean_free_path_along_best_axis_1e-16_ohm_m2": 11.5, "resistivity_times_mean_free_path_along_worst_axis_1e-16_ohm_m2": 13.4}, "ground_state": {"method": "r²SCAN", "program": "dft", "energy_above_hull_meV_per_atom": 38, "magnetic_order": "antiferromagnetic"}, "notes_on_the_results": {"notes": ["The plasma frequency is 3.72 eV in the ab plane and 3.71 along c, with a root mean square of 3.71. On their own k-mesh, these sums have 0.82 states per eV and atom at the Fermi level.", "The resistivity times λ is 11.5 × 10⁻¹⁶ Ω m² in the ab plane and 13.4 along c, with a harmonic mean of 12.1.", "The remaining notes are on the crystal's structure and ground state.", "The crystal's relaxation began in space group Fm-3m with 4 atoms in the primitive cell, and didn't keep that symmetry.", "Another structure of this formula, one from Alexandria in space group Immm, lies 21 meV per atom below the crystal.", "Against the structure on which the magnetic orders were first compared, the lowest one's relaxation strains the crystal by up to 5.6%."]}, "run_times": {"this_property": ["r²SCAN single point with band energies, 3 runs (8 atoms, 2,048 k-points, spin-polarised): from 21 s (bands at 98 k-points) to 29 s (bands at 320 k-points) on 16 vCPUs (AMD EPYC), summing to 79 s.", "BoltzTraP2, band interpolation and Boltzmann transport, 2 runs (8 atoms, 12 bands): 7 s (98 irreducible k-points) and 8 s (213 irreducible k-points) on 4 vCPUs (AMD EPYC).", "Together these used 22 vCPU-minutes."]}}